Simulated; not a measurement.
{"formula": "BaTi8O16", "space_group": "I-4", "property": "a calculation that gave no result", "of": {"calculation": "a slab", "settings": {"faces": 3, "most_electrons": 3000, "hybrid_electrons": 1200, "states": true, "thickness": 12, "hybrid": true}, "face": "(1 0 0)", "cut": "1 of 2"}, "method": {"name": "a slab, for the crystal as relaxed in r²SCAN+U (U = 1.4 eV on Ti)", "program": "dft"}, "notes": ["The remaining notes are on the crystal's structure and ground state.", "r²SCAN+U can choose the wrong magnetic order, or give one to a crystal that really has none.", "A U can give moments to a compound with one d electron that really has none, as it does the metal SrVO₃, and VO₂, whose ions really pair.", "With a U, an order of the d orbitals can distort a crystal far more than it really does."], "caution": "Some of these results are doubtful; see the notes after them.", "structure": {"cell": {"a": 14.339, "c": 5.965}, "sites": [["Ba", "2a", 0, 0, 0], ["Ba", "2c", 0, 0.5, 0.25], ["Ti", "8g", 0.0876, 0.2332, 0.5001], ["Ti", "8g", 0.0906, 0.7361, 0.7551], ["Ti", "8g", 0.0943, 0.2457, 0.0023], ["Ti", "8g", 0.095, 0.7448, 0.2469], ["O", "8g", 0.0207, 0.6773, 0.9963], ["O", "8g", 0.0229, 0.1778, 0.2453], ["O", "8g", 0.0231, 0.6806, 0.5049], ["O", "8g", 0.0249, 0.1781, 0.7543], ["O", "8g", 0.143, 0.313, 0.2532], ["O", "8g", 0.1453, 0.8182, 0.9866], ["O", "8g", 0.1483, 0.3084, 0.7457], ["O", "8g", 0.1492, 0.812, 0.5129]], "relaxed_in": "r²SCAN+U (U = 1.4 eV on Ti)", "starting_structure": "a calculated one from the Alexandria database"}, "ground_state": {"method": "r²SCAN+U", "program": "dft", "energy_above_hull_meV_per_atom": 4, "magnetic_order": "antiferromagnetic", "kind_of_order_is_decided_in_this_method": false}, "notes_on_the_results": {"notes": ["Those differ slightly, which adds to the error of any difference between the runs, and can by itself fail a check.", "The slab of (1 0 0) gave no values. A run needed more time or memory than it was given.", "The remaining notes are on the crystal's structure and ground state.", "The crystal's relaxation began in space group I4_1/a with 50 atoms in the primitive cell, and didn't keep that symmetry.", "Against the structure on which the magnetic orders were first compared, the lowest one's relaxation shifts atoms by up to 0.07 Å."]}, "run_times": {"this_calculation": ["The learned potential PET-OMat, first guess at the structure, which DFT may not use (100 atoms): 13 s on 4 vCPUs (AMD EPYC).", "The learned potential PET-OMat, screening and relaxations of candidate slabs, 5 runs: from 14 s (at most 96 atoms) to 18 min (at most 200 atoms, 8 faces) on 16 vCPUs, summing to 34 min.", "r²SCAN+U single point, 3 runs (spin-polarised): from 18 min (100 atoms, 210 k-points) to 6.1 h (300 atoms, 30 k-points, cell with vacuum) on 32 vCPUs (Intel Xeon), summing to 8.8 h.", "r²SCAN+U single point, 5 runs (spin-polarised): from 3.4 min (100 atoms, 36 k-points) to 17 min (200 atoms, 6 k-points, cell with vacuum) on 16 vCPUs, summing to 41 min.", "r²SCAN+U relaxation in a fixed cell, 2 runs (200 atoms, spin-polarised, cell with vacuum): 45 min (6 k-points, 9 steps) and 47 min (4 k-points, 12 steps) on 32 vCPUs (Intel Xeon).", "r²SCAN+U relaxation in a fixed cell, 2 runs (100 atoms, spin-polarised): 8.4 min (36 k-points, 7 steps) and 32 min (30 k-points, 8 steps) on 16 vCPUs.", "r²SCAN+U single point, out of memory, 4 runs (spin-polarised, cell with vacuum): from 28 s (200 atoms, 36 k-points) to 95 s (300 atoms, 9 k-points) on 32 vCPUs, summing to 3.7 min.", "r²SCAN+U single point (200 atoms, 9 k-points, spin-polarised, cell with vacuum): 76 min on 32 vCPUs (Intel Xeon).", "r²SCAN+U single point, with its SCF unconverged, 2 runs (200 atoms, 9 k-points, spin-polarised, cell with vacuum): 2.8 to 4.9 h each on 32 vCPUs (Intel Xeon).", "r²SCAN+U single point with band energies, 2 runs (100 atoms, bands at 1 k-point, spin-polarised): 83 s (6 k-points) and 3.5 min (18 k-points) on 16 vCPUs (Intel Xeon).", "HSE06 single point with band energies (100 atoms, 6 k-points, bands at 3 k-points, spin-polarised): 8.9 min on 32 vCPUs (AMD EPYC).", "Together these used 657 vCPU-hours."]}}